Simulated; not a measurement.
{"formula": "La7RhPt4", "space_group": "Cm", "property": "electric field gradients and quadrupole couplings", "method": {"name": "r²SCAN", "program": "dft", "known_error": "These runs use's own PAW data, which differ from the ground state's."}, "notes": ["The gradients are for atoms at rest. Vzz is the tensor's principal value of largest size. A coupling is the size of eQVzz/h, for the isotope's tabulated quadrupole moment Q (Stone, IAEA, INDC(NDS)-0833, 2021). A site's number counts its element's sites in the structure's order.", "Spin–orbit coupling is left out, which can move the gradients at and beside Pt. In our tests it moved some heavy elements' by next to nothing, and Bi's in Bi₂Se₃ by over half."], "values": {"sites": {"La1": {"Vzz_1e21_V_per_m2": 5.47, "asymmetry": 0.03, "isotope": "139La", "quadrupole_coupling_size_MHz": 27.3, "highest_NQR_line_MHz": 5.84}, "La2": {"Vzz_1e21_V_per_m2": 6.84, "asymmetry": 0.24, "isotope": "139La", "quadrupole_coupling_size_MHz": 34.1, "highest_NQR_line_MHz": 7.26}, "La3": {"Vzz_1e21_V_per_m2": 7.81, "asymmetry": 0.07, "isotope": "139La", "quadrupole_coupling_size_MHz": 38.9, "highest_NQR_line_MHz": 8.33}, "La4": {"Vzz_1e21_V_per_m2": 6.47, "asymmetry": 0.19, "isotope": "139La", "quadrupole_coupling_size_MHz": 32.2, "highest_NQR_line_MHz": 6.88}, "La5": {"Vzz_1e21_V_per_m2": 7.55, "asymmetry": 0.17, "isotope": "139La", "quadrupole_coupling_size_MHz": 37.6, "highest_NQR_line_MHz": 8.03}, "La6": {"Vzz_1e21_V_per_m2": -5.56, "asymmetry": 0.3, "isotope": "139La", "quadrupole_coupling_size_MHz": 27.7, "highest_NQR_line_MHz": 5.88}, "La7": {"Vzz_1e21_V_per_m2": -3.47, "asymmetry": 0.4, "isotope": "139La", "quadrupole_coupling_size_MHz": 17.3, "highest_NQR_line_MHz": 3.65}, "Rh": {"Vzz_1e21_V_per_m2": -0.69, "asymmetry": 0.8}, "Pt1": {"Vzz_1e21_V_per_m2": -25.1, "asymmetry": 0.08, "Vzz_axis": "at 87° to its shortest bond (to La)"}, "Pt2": {"Vzz_1e21_V_per_m2": -23.5, "asymmetry": 0.1, "Vzz_axis": "at 89° to its shortest bond (to La)"}, "Pt3": {"Vzz_1e21_V_per_m2": -7.15, "asymmetry": 0.19, "Vzz_axis": "towards a neighbouring La"}, "Pt4": {"Vzz_1e21_V_per_m2": -4.38, "asymmetry": 0.66, "Vzz_axis": "towards a neighbouring La"}}}, "structure": {"cell": {"a": 13.914, "b": 4.128, "c": 12.679, "beta": 105.02}, "sites": [["La", "2a", 0, 0, 0], ["La", "2a", 0.0764, 0, 0.3071], ["La", "2a", 0.2328, 0, 0.8637], ["La", "2a", 0.3879, 0, 0.4117], ["La", "2a", 0.477, 0, 0.7234], ["La", "2a", 0.6914, 0, 0.577], ["La", "2a", 0.7731, 0, 0.1409], ["Rh", "2a", 0.621, 0, 0.9343], ["Pt", "2a", 0.0366, 0, 0.5428], ["Pt", "2a", 0.4292, 0, 0.1754], ["Pt", "2a", 0.7323, 0, 0.3596], ["Pt", "2a", 0.8506, 0, 0.7865]], "relaxed_in": "r²SCAN", "starting_structure": "a calculated one from the Alexandria database"}, "ground_state": {"method": "r²SCAN", "program": "dft", "energy_above_hull_meV_per_atom": 15, "magnetic_order": "none"}, "notes_on_the_results": {"notes": ["By Löwdin's projections in the DFT code, Pt1's d orbitals hold 9.00 electrons, and dxy + dx²−y² − (dxz + dyz)/2 − dz² is −0.02, with z along the axis of Vzz; Pt2's d orbitals hold 9.01 electrons, and dxy + dx²−y² − (dxz + dyz)/2 − dz² is −0.02, with z along the axis of Vzz; Pt3's d orbitals hold 8.97 electrons, and dxy + dx²−y² − (dxz + dyz)/2 − dz² is +0.03, with z along the axis of Vzz. These counts move charge from anions to cations, so they compare only between sites with like neighbours, and to about 0.03 electron. A positive imbalance makes Vzz more positive, but uneven p orbitals, which aren't counted, often outweigh it.", "The gradient at Pt1, Pt2, Pt3 and Pt4 is what is left of large parts that cancel.", "At La1, La2, La3, La4, La5, La6, La7 and Rh, a coarser mesh of k-points may change the gradient by up to a quarter, or by 0.04 × 10²¹ V/m² where it is small.", "We haven't compared a gradient at Pt1, Pt2, Pt3 and Pt4 with measurement, so the known error doesn't cover it."]}, "run_times": {"this_property": ["r²SCAN single point with electric field gradients (12 atoms, 576 k-points): 2.1 min on 16 vCPUs (Intel Xeon).", "r²SCAN single point with electric field gradients on a coarser k-mesh as a check (12 atoms, 288 k-points): 5.4 min on 4 vCPUs (Intel Xeon).", "r²SCAN single point (12 atoms, 288 k-points): 45 s on 16 vCPUs (AMD EPYC).", "Together these used 68 vCPU-minutes."]}}